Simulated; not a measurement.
{"formula": "Zr4ZnGeC2", "space_group": "P-6m2", "property": "relaxed structure and formation energy", "method": {"name": "r²SCAN", "program": "dft", "known_error": "On alloys and other crystals with few anions or none in our tests, it missed measured formation enthalpies by 0.05 eV per atom and volumes by 1.5% on average. Its competing phases and elements may have used any of our builds. Put on one zero, their energies agreed within 0.13 meV per atom in nine of ten, but about one magnetic run in fifty ended in another state."}, "notes": ["A learned potential took the relaxation's first steps, and DFT finished it. No distortion of lower symmetry was looked for, except any that an order of spins or orbitals brings, so the crystal may be unstable against one.", "The hull is built from a list of measured and predicted phases of these elements, in the same method. Most of those were relaxed by a learned potential and then loosely by DFT, which in a few left the potential's cell as it was.", "In our tests the cohesive energies of 22 transition metals missed by 0.4 eV per atom on average, and a compound carries its elements' errors in proportion.", "The states at the Fermi level are averaged over about 0.1 eV.", "A label such as Zr1 counts that element's sites, in the structure's order.", "Our list of phases has no other structure of this formula, so none was compared."], "structure": {"cell": {"a": 3.332, "c": 14}, "sites": [["Zr", "2g", 0, 0, 0.3453], ["Zr", "2h", "1/3", "2/3", 0.1638], ["Zn", "1a", 0, 0, 0], ["Ge", "1d", "1/3", "2/3", 0.5], ["C", "2i", "2/3", "1/3", 0.2543]], "relaxed_in": "r²SCAN", "before_relaxation": {"source": "a calculated one from the Open Quantum Materials Database", "space_group": "P-6m2", "cell": {"a": 3.334, "c": 14.122}, "sites": [["Zr", "2g", 0, 0, 0.3441], ["Zr", "2h", "1/3", "2/3", 0.1636], ["Zn", "1a", 0, 0, 0], ["Ge", "1d", "1/3", "2/3", 0.5], ["C", "2i", "2/3", "1/3", 0.2533]]}}, "values": {"formation_energy_eV_per_atom": -0.746, "energy_above_hull_meV_per_atom": 123, "cohesive_energy_eV_per_atom": 6.16, "band_gap_eV": 0.0, "states_at_fermi_level_per_eV_per_atom": 0.5, "unenhanced_sommerfeld_coefficient_mJ_per_K2_per_mol_of_atoms": 1.18, "density_g_per_cm3": 6.5, "volume_Å3_per_atom": 16.83, "magnetic_order": "none", "dimensions_of_bonding": 3, "is_polar": false, "nearest_neighbours_Å": {"Zr–C": 2.3, "Zr–Ge": 2.9, "Zr–Zn": 2.99}, "neighbours": {"Zr1": "3 C at 2.31 Å, 3 Ge at 2.90 Å and 9 Zr (3 at 3.19 and 6 at 3.33 Å)", "Zr2": "3 C at 2.30 Å, 3 Zn at 2.99 Å and 9 Zr (3 at 3.19 and 6 at 3.33 Å)", "Zn": "6 Zr at 2.99 Å and 6 Zn at 3.33 Å [anticuboctahedron]", "Ge": "6 Zr at 2.90 Å [distorted trigonal prism]", "C": "6 Zr (3 at 2.30 and 3 at 2.31 Å) [CZr₆ octahedron]"}, "shortest_distances_of_other_pairs_Å": {"Ge–Ge": 3.33}, "lowest_mixture_of_other_formulas": [{"formula": "Zr6GeC4", "space_group": "Cmcm", "share_of_atoms": 0.645, "formation_energy_eV_per_atom": -0.978, "structure_is_from": "Alexandria"}, {"formula": "Zr10Ge6C", "space_group": "P-31m", "share_of_atoms": 0.188, "formation_energy_eV_per_atom": -0.944, "structure_is_by_analogy": true}, {"formula": "Zr6Zn23C", "space_group": "Fm-3m", "share_of_atoms": 0.135, "formation_energy_eV_per_atom": -0.362, "structure_is_by_analogy": true}, {"formula": "ZrZn2", "space_group": "Fd-3m", "share_of_atoms": 0.032, "formation_energy_eV_per_atom": -0.374, "structure_is_from": "the Materials Project"}], "energy_above_that_mixture_meV_per_atom": 123}, "notes_on_the_results": {"notes": ["Through its 3 C, each Zr shares edges with 3 Zr, and corners with 9 Zr (Zr–C–Zr 92 to 180°). That count leaves out Zn and Ge.", "The formation energy is relative to ω-Zr (lower in r²SCAN than its usual form), hcp Zn, diamond Ge and graphite.", "No lower state came from starting with parallel spins."]}, "run_times": {"relaxation_and_ground_state": ["The learned potential PET-MAD, first guess at the structure, which DFT may not use (8 atoms): 9 s on 4 vCPUs (AMD EPYC).", "r²SCAN single point, 5 runs (8 atoms): from 10 s (363 k-points, light settings) to 24 s (900 k-points) on 4 vCPUs (Intel Xeon), summing to 89 s.", "r²SCAN relaxation (8 atoms, 363 k-points, 5 steps): 24 s on 4 vCPUs (Intel Xeon).", "r²SCAN single point with band energies (8 atoms, 432 k-points, bands at 150 k-points): 37 s on 4 vCPUs (Intel Xeon).", "Together these used 11 vCPU-minutes."]}}